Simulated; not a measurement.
{"property": "capture of carriers at a defect's level", "host": "α-quartz SiO₂", "formula": "SiO2", "space_group": "P3_221", "defect": "B on a site of Si next to Ga on a site of Si", "symbol": "B_Si–Ga_Si", "level": "(-1/-2)", "series": ["Capture at the levels of B_Si–Ga_Si in α-quartz SiO₂", "Capture at the (-1/-2) level of B_Si in α-quartz SiO₂, alone and with a neighbouring defect", "Capture at the (-1/-2) level of Ga_Si in α-quartz SiO₂, alone and with a neighbouring defect"], "method": "Every value is calculated by DFT, and not measured, in our plane-wave PAW DFT code. Each is under its method's name: the screened hybrid HSE06; DD-r²SCAN, which is r²SCAN with a share of 1/ε∞ = 0.417 of unscreened exact exchange; the middle-range hybrid HISS; or plain r²SCAN, whose gap is too narrow. The cell has 144 sites, on r²SCAN's lattice, with one mean-value k-point and smooth cutoffs centred on 510 eV (HSE06 and HISS) and 540 eV (DD-r²SCAN and r²SCAN). Each charge's start came from a search of many sites, shapes and spins in r²SCAN and HSE06, on an earlier build. HSE06 relaxed those starts. To find two states that a downhill path joins, one charge's structure is then given the other charge and relaxed. Each method relaxed both states at those spins, and followed each along the line through the minima, with closed shells kept unpolarised. Lower electronic states were searched for at both minima's structures, and not at the other points. The points take a looser SCF tolerance than the default, which moved a test's energy by under 0.2 meV. Where the carrier leaves its orbital on the defect, the difference of the two curves is extended as a straight line. Levels have Kumagai and Oba's correction (Phys. Rev. B 89, 195205), and count from that method's own band edges. The ions beyond the cell are added, as a second vibration that a point charge displaces, to the relaxation energies, Huang–Rhys factors, light, barriers and cross-sections. Cross-sections follow Alkauskas, Yan and Van de Walle (Phys. Rev. B 90, 075202), on each method's anharmonic curves. All take HSE06's electron–phonon coupling with the bands within 26 meV of the edge, uncorrected for the cell's charge, and a point charge's Sommerfeld factor at HSE06's harmonic mean mass. That analysis is by our own code. There is no spin–orbit coupling, dispersion term, vibrational entropy or narrowing of the gap by vibrations.", "lab_check": {"result": "This kind missed most of the marks that were set before it was compared with measurements. Only its levels passed. The figures are HSE06's, mostly for Si, Ge and GaN, and no gate oxide or silicon nitride was checked.", "levels": "Passed in HSE06 and DD-r²SCAN, and missed in the other two. 55 of 57 were found, and missed by 0.13 eV on average (10% of the gap), and by up to 0.67. DD-r²SCAN's missed by 0.13, HISS's by 0.18 and r²SCAN's by 0.28. Differences within a host missed by 0.14 eV, which is 90% of their mean size, though those over 0.2 eV had the right sign in 93% of pairs. The only three in oxides (Ga₂O₃ and ZnO) were all about 0.4 eV too shallow (34 to 71% of their depth). HSE06's gaps of GaN and AlN are 8% too narrow, and the other hybrids' 5 to 16% too wide. Oxides' gaps may be further off.", "relaxation_energies": "Missed. 20 were too large by 0.17 eV on average (53% of the measured mean), as an offset and not a factor, and the other hybrids' were larger still. In GaN about 0.07 eV of that comes from how the measured ones are defined. Changes within a host were good to 28%, and those over 0.1 eV had the right sign in 96% of pairs. Ten phonon energies were 37% too low, largely as they leave out the ions beyond the cell.", "light": "Missed. All 16 energies were too low, by 0.45 eV on average (17%; DD-r²SCAN's missed by 12% and HISS's by 11%) and by up to 1.3 in ZnO, though changes over 0.2 eV within a host all had the right sign. Ten widths in GaN were within 11% on average, but their order was unreliable.", "cross_sections": "Missed badly. 30 of 44 got a value. The 16 that release under three times their relaxation energy were off by a median factor of 10, and by up to 10⁵. The other 14 were off by a median factor of about 6,000, and by up to 10¹⁰ or more, nearly all too low, as were all 7 at attractive centres.", "barriers": "Missed. The cross-sections' own had a value for only 11, which missed by 0.02 eV on average, or as much as their size. Of the 16 classical barriers on the curves, 8 were under 0.1 eV, and the rest were 0.12 to 2.3 eV. So a high barrier or a small cross-section here doesn't show that the real capture is slow."}, "known_error": "A random sample, of 69 levels of 25 defects, was repeated in HSE06 in a cell about twice as large, at one k-point. In gaps over 2 eV the levels moved by 0.3% of the gap on average, the relaxation energies by 1.5% of their mean and the barriers by 5% of theirs. In narrower gaps those were 1.3%, 7% and 27%, the last mostly in a few cases. Cross-sections typically moved under twofold, but at worst by over 10⁵ (in Ge). By the later, fuller set of those repeats, about one in nine distances between the minima, and one in seven Huang–Rhys factors, moved by 10% or more. Searching 26 crossings in all coordinates changed their barriers by about 20% of their mean, and lowered 5 by over 0.1 eV. In a small cell, VASP's HSE06 repeated 172 sums of the two relaxation energies to 0.3% of their mean in the wider gaps, and to 0.5% in the narrower. In one more it ended in another electronic state, and was 55% higher. A barrier that rests on an extended curve is rough. Searching 61 defects again, with three times the random moves, found a lower state at 7 of their 183 stable charges (4%).", "definitions": "Q is the mass-weighted distance along the straight line from the higher charge's minimum (x = 0) to the lower's (x = 1). A charge's relaxation energy is its energy at the other's structure above its own minimum. Its phonon energy is from the cell's curvature along Q about that minimum, and its Huang–Rhys factor counts the phonons in its relaxation. A barrier on the curves is the least classical energy at which the two states meet, with the carrier at its band's edge. Tunnelling or a crossing off the line can make a real activation energy far lower, and a repulsive centre's field adds to it. Marcus's is (released − λ)²/4λ, for the mean relaxation energy λ, where the two are within twofold. A capture is inverted if it releases more than the final charge's relaxation energy. Light's energies are vertical ones, between the level and that band's edge. They're given where they lie in the gap and both charges keep the carrier on the defect, and don't show that it glows. A width is at half height, for a Gaussian. It takes one vibration along the line for all those in the cell, and so is narrower than they would give wherever soft and stiff ones both take part. A cross-section is for direct capture by many phonons alone, into one final structure, and is the coefficient over √(3kT/m), with the density-of-states mass. It leaves out capture through excited or hydrogen-like states, other vibrations, Auger capture and light, so a real one can be far larger. The carrier is taken to be in its band, though many oxides trap holes by themselves. A host's atom between the sites, with an empty site beside it, has sometimes just swung aside by about 1 Å, with its bonds whole. A small v is a vacancy.", "notes_with_values_in_HSE06_unless_they_name_another_method": ["Some of these results are doubtful; see the notes after them."], "band_gap_eV": {"HSE06": 7.82, "DD-r²SCAN": 10.58, "HISS": 8.97, "r²SCAN": 6.61}, "level_above_valence_band_eV": {"HSE06": 3.64, "DD-r²SCAN": 5.54, "HISS": 4.35, "r²SCAN": 2.81}, "distance_between_the_minima_u½Å": {"HSE06": 2.43, "DD-r²SCAN": 2.51, "HISS": 2.53, "r²SCAN": 2.25}, "longest_move_of_an_atom_Å": {"HSE06": 0.2, "DD-r²SCAN": 0.21, "HISS": 0.21, "r²SCAN": 0.2}, "part_of_each_relaxation_energy_from_ions_beyond_the_cell_eV": 0.33, "states": [{"charge": -1, "net_spin_μB": 1, "structure_in_HSE06": "One Ga lies on a 4-fold site of Si, with 4 O at 1.78 to 1.92 Å. One B lies on a 4-fold site of Si, with 4 O at 1.43 to 1.53 Å. Those two atoms are 3.18 Å apart.", "relaxation_energy_eV": {"HSE06": 1.25, "DD-r²SCAN": 1.54, "HISS": 1.48, "r²SCAN": 1.0}, "phonon_energy_meV": {"HSE06": 36, "DD-r²SCAN": 38, "HISS": 37, "r²SCAN": 35}, "Huang_Rhys_factor": {"HSE06": 28.0, "DD-r²SCAN": 35.0, "HISS": 34.0, "r²SCAN": 22.0}}, {"charge": -2, "net_spin_μB": 0, "structure_in_HSE06": "One Ga lies on a 4-fold site of Si, with 4 O at 1.77 to 1.84 Å. One B lies on a 4-fold site of Si, with 4 O at 1.41 to 1.50 Å. Those two atoms are 2.90 Å apart.", "relaxation_energy_eV": {"HSE06": 1.45, "DD-r²SCAN": 1.66, "HISS": 1.62, "r²SCAN": 1.26}, "phonon_energy_meV": {"HSE06": 42, "DD-r²SCAN": 45, "HISS": 44, "r²SCAN": 41}, "Huang_Rhys_factor": {"HSE06": 29.0, "DD-r²SCAN": 32.0, "HISS": 32.0, "r²SCAN": 25.0}}], "electron_capture": {"reaction": "B_Si–Ga_Si(-1) + e⁻ → B_Si–Ga_Si(-2)", "centre": "repulsive", "energy_released_eV": {"HSE06": 4.18, "DD-r²SCAN": 5.04, "HISS": 4.62, "r²SCAN": 3.79}, "Marcus's_barrier_eV": {"HSE06": 1.48, "DD-r²SCAN": 1.86, "HISS": 1.53, "r²SCAN": 1.57}, "emitted_light_eV": {"HSE06": 2.73, "DD-r²SCAN": 3.39, "HISS": 3.0, "r²SCAN": 2.53}, "its_width_at_0_K_eV": {"HSE06": 0.69, "DD-r²SCAN": 0.72, "HISS": 0.71, "r²SCAN": 0.66}, "absorbed_light_that_frees_the_carrier_eV": {"HSE06": 5.43, "DD-r²SCAN": 6.58, "HISS": 6.1, "r²SCAN": 4.79}, "doubts_on_the_cross_section": "A point charge overstates the repulsion of so heavy or weakly screened a carrier.", "direct_multiphonon_cross_section_at_300_K_cm²": {"HSE06": "under 1e-24", "DD-r²SCAN": "under 1e-24", "HISS": "under 1e-24", "r²SCAN": "under 1e-24"}, "in_HSE06": {"coupling_eV_per_u½Å": 0.02, "coupling_taken_at": "B_Si–Ga_Si(-2)", "Sommerfeld_factor_at_300_K": 3.5e-05}}, "hole_capture": {"reaction": "B_Si–Ga_Si(-2) + h⁺ → B_Si–Ga_Si(-1)", "centre": "attractive", "energy_released_eV": {"HSE06": 3.64, "DD-r²SCAN": 5.54, "HISS": 4.35, "r²SCAN": 2.81}, "barrier_rests_on_an_extended_curve_in": "HSE06, DD-r²SCAN, HISS and r²SCAN", "barrier_on_the_curves_eV": {"DD-r²SCAN": "over 2.5"}, "Marcus's_barrier_eV": {"HSE06": 0.97, "DD-r²SCAN": 2.44, "HISS": 1.27, "r²SCAN": 0.63}, "emitted_light_eV": {"HSE06": 2.39, "DD-r²SCAN": 4.0, "HISS": 2.88, "r²SCAN": 1.82}, "its_width_at_0_K_eV": {"HSE06": 0.62, "DD-r²SCAN": 0.7, "HISS": 0.68, "r²SCAN": 0.56}, "absorbed_light_that_frees_the_carrier_eV": {"HSE06": 5.09, "DD-r²SCAN": 7.19, "HISS": 5.97, "r²SCAN": 4.08}, "doubts_on_the_cross_section": "With the coupling at B_Si–Ga_Si(-2) instead, HSE06 gives 5e-23 cm². An attractive centre often captures much faster through its hydrogen-like states.", "direct_multiphonon_cross_section_at_300_K_cm²": {"HSE06": 7.1e-22, "DD-r²SCAN": "under 1e-24", "HISS": 6.8e-24, "r²SCAN": 4e-19}, "in_HSE06": {"coupling_eV_per_u½Å": 0.031, "coupling_taken_at": "B_Si–Ga_Si(-1)", "Sommerfeld_factor_at_300_K": 130.0, "coefficient_at_300_K_cm³_per_s": 4.1e-15, "cross_section_cm²": {"150 K": 5.2e-22, "450 K": 2e-21}, "its_activation_energy_near_300_K_eV": 0.04}}, "agreement_between_methods": {"the_level_lies": {"in the gap's lower half": "HSE06, HISS and r²SCAN", "in the gap's upper half": "DD-r²SCAN"}, "the_lower_barrier_on_the_curves_is": {"the electron's": "HSE06, DD-r²SCAN, HISS and r²SCAN"}, "the_electron's_capture_is": {"inverted": "HSE06, DD-r²SCAN, HISS and r²SCAN"}, "the_hole's_capture_is": {"inverted": "HSE06, DD-r²SCAN, HISS and r²SCAN"}, "range_of_λ_among_the_hybrids_as_percent_of_its_mean": 16}, "atoms_in_HSE06": {"orbital_that_takes_the_carrier": "By Löwdin's projections at x = 0.5 and one k-point, which can make like atoms differ, it has 74% on O4 (mostly p), 10% on O2 (mostly p) and 8% on O3 (mostly p), and 0% on the half of the atoms that is furthest from the defect.", "bonds_and_near_distances_that_change_most_Å_from_-1_to_-2": ["O4–Ga1 1.917 → 1.769", "O4–B1 1.532 → 1.409", "O1–B1 1.428 → 1.489", "O2–B1 1.439 → 1.497", "O3–B1 1.440 → 1.495", "O6–Ga1 1.784 → 1.836"], "columns": "atom | place at x = 0, in Å from the defect's middle | move to x = 1, in Å | moments at x = 0 and 1, in μB | Bader charges likewise", "nearest_atoms": ["Ga1 | 0.49 -1.19 -0.93 | -0.10 0.15 0.06 | 0.02 0.00 | 2.06 2.05", "B1 | -0.49 1.19 0.93 | -0.03 -0.05 -0.12 | 0.02 0.00 | 2.46 2.45", "O1 | 0.86 1.28 1.37 | 0.00 0.01 -0.04 | 0.00 0.00 | -1.65 -1.65", "O3 | -0.92 2.40 0.27 | -0.11 0.10 0.14 | 0.06 0.00 | -1.61 -1.64", "O4 | -0.66 0.14 -0.17 | 0.02 0.14 -0.12 | 0.81 0.00 | -0.84 -1.50", "O5 | 1.53 -1.76 0.40 | 0.00 0.02 -0.04 | 0.00 0.00 | -1.53 -1.55", "O6 | 1.46 -0.53 -2.27 | 0.02 -0.07 -0.01 | 0.01 0.00 | -1.53 -1.55"]}, "curves_in_HSE06": {"columns": "x | Q in u½Å | the cell's energy in eV above its own minimum, of B_Si–Ga_Si(-1) | of B_Si–Ga_Si(-2). Brackets mark a point that the curve leaves out, as one charge's electrons are changing their state there or before it, and a dash one that wasn't obtained.", "points": ["-1.80 | -4.36 | 2.591 | 7.031", "-1.30 | -3.15 | 1.389 | 5.023", "-0.83 | -2.02 | 0.588 | 3.381", "-0.39 | -0.95 | 0.134 | 2.061", "0.00 | 0.00 | 0.000 | 1.120", "0.25 | 0.61 | 0.057 | 0.650", "0.50 | 1.21 | 0.230 | 0.297", "0.75 | 1.82 | 0.520 | 0.076", "1.00 | 2.43 | 0.920 | 0.000", "1.34 | 3.25 | 1.610 | 0.151", "1.68 | 4.06 | (2.411) | 0.610", "2.01 | 4.89 | – | 1.406", "2.37 | 5.74 | – | 2.602"]}, "host_crystal": {"primitive_cell_Å": ["4.9192 0.0000 0.0000", "-2.4596 4.2602 0.0000", "0.0000 0.0000 5.4160"], "supercell_matrix": [[-2, 1, 0], [-2, -3, 0], [2, 1, 2]], "nearest_image_Å": 13, "means_over_directions_in_r²SCAN": {"optical_permittivity": 2.4, "static_permittivity": 4.5, "mean_longitudinal_optical_phonon_meV": 124}, "masses_of_one_band_and_valley_in_HSE06": {"electron": {"density_of_states": 0.49, "harmonic_mean": 0.49}, "hole": {"density_of_states": 4.2, "harmonic_mean": 3.0}}}, "notes_on_the_results": {"notes_with_values_in_HSE06_unless_they_name_another_method": ["In the search for starts this pair at -2 lay above its separated parts at every Fermi level, so there it isn't bound, and would last only while they can't move.", "A level that involves a strongly relaxed state can depend on the cell. "]}, "run_times": ["HSE06 relaxation and search for lower electronic states in our DFT code, 3 runs (144 atoms): 17 to 30 s each on one H100.", "HSE06 in our DFT code: both charges' relaxations, the points of both curves, and the searches for lower electronic states (144 atoms): 124 s on one H100.", "HSE06 relaxation of the perfect supercell, and band edges in the primitive cell, in our DFT code (144 atoms): 15 s on one H200.", "HSE06 electron–phonon couplings with the band edges in our DFT code (144 atoms): 119 s on one H100.", "DD-r²SCAN in our DFT code: both charges' relaxations, the points of both curves, and the searches for lower electronic states (144 atoms): 207 s on one H100.", "DD-r²SCAN relaxation of the perfect supercell, and band edges in the primitive cell, in our DFT code (144 atoms): 14 s on one H200.", "HISS in our DFT code: both charges' relaxations, the points of both curves, and the searches for lower electronic states (144 atoms): 196 s on one H100.", "HISS relaxation of the perfect supercell, and band edges in the primitive cell, in our DFT code (144 atoms): 24 s on one H200.", "r²SCAN in our DFT code: both charges' relaxations, the points of both curves, and the searches for lower electronic states (144 atoms): 589 s on 32 vCPUs (AMD EPYC 9755).", "r²SCAN relaxation of the perfect supercell, and band edges in the primitive cell, in our DFT code (144 atoms): 10 s on 32 vCPUs (AMD EPYC)."]}